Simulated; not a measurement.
{"formula": "LuNbO4", "space_group": "C2/c", "property": "refractive index and optical absorption", "method": {"name": "r²SCAN by independent particles, moved to HSE06's gap, without excitons, local fields, phonons or spin–orbit coupling", "program": "dft", "known_error": "In our tests on 54 crystals with direct gaps over 1.2 eV, it missed the refractive index measured below the gap by 3% on average, while Abbe numbers were about a quarter too high, and absorption near the edge was often only half the measured."}, "notes": ["r²SCAN puts lutetium's filled 4f level too high, so it may form the valence top here or mix into it, where a real crystal's doesn't.", "The onsets share the error of HSE06's gap. In our tests on 35 oxides of early transition metals to which it gave over 4 eV, HSE06's gap was always wider than the measured one, mostly an edge of absorption, by 1.0 eV on average.", "The remaining notes are on the crystal's structure and ground state.", "In a wide-gap oxide of Ti, V, Nb, Ta, Mo or W, the gap in r²SCAN is typically 0 to 15% below the measured edge of absorption, by our tests."], "values": {"refractive_index_at_long_wavelengths": 2.13, "electronic_permittivity": 4.54, "refractive_index_at_589_nm": 2.18, "refractive_index_at_589_nm_by_polarisation": {"along b": 2.12, "nearly perpendicular to the bc plane": 2.16, "at 7° from c": 2.25}, "birefringence_at_long_wavelengths": 0.119, "birefringence_at_589_nm": 0.13, "abbe_number": 37, "onset_of_direct_absorption_at_1_per_μm_eV": 5.41, "onset_above_band_gap_eV": 0.18, "onset_of_direct_absorption_at_10_per_μm_eV": 5.64, "direct_absorption_at_589_nm_per_μm": 0, "efficiency_of_an_ideal_solar_cell_0.5_μm_thick_by_direct_absorption_percent": 0.0}, "structure": {"cell": {"a": 7.015, "b": 10.833, "c": 5.054, "beta": 132.18}, "sites": [["Lu", "4e", 0, 0.1282, 0.25], ["Nb", "4e", 0, 0.6098, 0.25], ["O", "8f", 0.1652, 0.2881, 0.6631], ["O", "8f", 0.2498, 0.0324, 0.7931]], "relaxed_in": "r²SCAN", "starting_structure": "a calculated one from the Materials Project"}, "ground_state": {"method": "r²SCAN", "program": "dft", "energy_above_hull_meV_per_atom": 0, "magnetic_order": "none"}, "notes_on_the_results": {"notes": ["Every transition is moved up by 1.14 eV, which makes the least direct gap 5.32 eV, as in HSE06. The band gap in HSE06 is 5.23 eV, and without phonons nothing is absorbed between the two.", "The transition across r²SCAN's least direct gap, at Γ, is forbidden or nearly so: its Kane energy 2|p|²/m is under 0.01 eV. The first transition at that point whose mean Kane energy is 1 eV or more lies 0.87 eV higher.", "Some polarisation reaches 1 per μm at 5.38 eV, and at 5.59 eV all of them do, a spread of 0.21 eV.", "Up to 12 eV, the mean ε₂, smoothed, has peaks of 6.1 at 6.4 eV, 7.0 at 9.3 eV and 7.0 at 10.1 eV."]}, "run_times": {"this_property": ["HSE06 single point with band energies (12 atoms, 45 k-points, bands at 6 k-points): 61 s on 16 vCPUs (Intel Xeon).", "r²SCAN single point with independent-particle optics, 2 runs (12 atoms, 128 k-points): 22 s (1 k-point for the optics, 40 empty bands) and 9.2 min (53 empty bands) on 4 vCPUs (Intel Xeon).", "Together these used 55 vCPU-minutes."]}}